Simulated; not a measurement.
{"step": "MoOCl4* → MoOCl3* + Cl*", "covered_by": "NH*, 6 in the cell, or 5.3 a nm²", "face": "Mo(110)", "about": "Part of a network of reactions for the thermal atomic layer deposition of Mo on itself. The slab was cut from the crystal at rev-vdW-DF2's lattice (a = 3.149 Å), and is 6.7 Å thick, with its lowest 50% of atoms held. In rev-vdW-DF2's tests of this slab with Cl, CO and an adatom, a finer k-mesh than the energies' moved an energy of adsorption by up to 0.03 eV (1.5%), a wider cell (where the site was the same) by 0.02 eV (0.8%), and more held layers by 0.02 eV (0.9%), where the percentages are of those energies' mean size. ", "method": "Plane-wave PAW DFT in our DFT code. rev-vdW-DF2 made the structures and vibrations, from starts that learned potentials proposed, and r²SCAN+rVV10, optB88-vdW and RPBE are single points on those structures. optB88-vdW is close kin to rev-vdW-DF2, so their agreement shows little. RPBE has no dispersion, so it binds large fragments too weakly, to the slab and to each other. A star marks what is adsorbed. Energies are electronic, with no zero-point energy unless they say so. PET-MAD ran with D3 dispersion. The slab is Mo64, with its lowest 32 atoms held, in a cell of 1.12 nm² by 25 Å, with a dipole correction. Its k-mesh is 2×2 shifted for structures and 3×3 for energies, which are extrapolated from a Gaussian smearing of 0.2 eV. Each energy had a search for lower electronic states. rev-vdW-DF2's also tested for a magnet, and the other methods have spin only where it found one. In a bond or a structure the slab's atoms are marked (s) and the layer's (l), and z is from the slab's highest atom under the layer alone. Atoms count as bonded within 1.22 times the sum of their covalent radii plus 0.1 Å, and hollows of different stacking aren't told apart. Wavenumbers are with the slab held still, so by the reduced mass the stretch of a bond to one of its atoms is too low, by up to about half where that atom is much the lighter. The layer is held still too, so the stretch of a heavy atom's bond to one of its light atoms can be several times too low. The layer's copies are spectators, and whatever the equation names is added to them. Every structure has that same count, which stay whole on the slab but are arranged anew, and its energy is taken against the layer alone, as its own search arranged it, which needn't be the lowest way. What is added can squeeze the spectators into the rest of a small cell, which can cost more than on a wide face at this coverage. Only a metal atom that is added, bare or in a complex, may bond to spectators, and not if one of its ligands is their like. Any other bond to one counts as another species, and so as another step. Whether such a layer would form, or last at a process's temperature, isn't tested here. Each reactant and product is at its lowest found, in a cell of its own with the whole layer. But MoOCl4* was sought by landing the free molecule, so a lower form may lie behind a barrier. A path may pass through such a form, and the values still count from the given one.", "the_layer_alone_in_rev-vdW-DF2": {"copies_by_their_bonds": {"N to 3 Mo": 4, "N to 4 Mo": 2}}, "search": "The learned potential PET-MAD began 18 scans and 40 guesses with the bonds half made, tried tops in 64 further arrangements of the spectators, and refined the lowest. DFT tried 3 of its lowest paths, and a lower one may exist. Moves between sites, of the spectators too, are taken to be faster than the step.", "known_errors": ["Against 15 barriers of small molecules on Ru, Rh, Ir and NiAl, derived from measurements (three are those of functionals that match molecular beams, one of them RPBE), the mean absolute error was 0.41 eV (46% of the mean size) in rev-vdW-DF2, 0.50 (55%) in r²SCAN+rVV10, 0.35 (39%) in optB88-vdW and 0.16 (18%) in RPBE. On average rev-vdW-DF2 put the 7 from the gas 0.56 eV (77%) too low, the 5 splittings on the surface 0.29 eV (31%) too low and the 3 recombinations 0.28 eV (22%) too high. In rev-vdW-DF2, 29 differences between them of over 0.2 eV (0.87 on average) were 58% off, and 86% had the right sign. So rev-vdW-DF2 missed our pass mark (0.2 eV and 25%, with differences under 50% off and 85% right in sign). RPBE met it. Trends between faces are barely tested. No measured case had a halogen, a precursor or a large ligand, or was on Mo or a silicide.", "In all 26 whole reactions that were checked against tabulated enthalpies (of metal halides, carbonyls and RuO₄), all four methods put the way from the gaseous precursor to the film too far uphill, by a mean 1.6 to 1.9 eV a molecule (47% to 57% of the mean size). Their spread doesn't show this error, and how it's shared among the steps is unknown.", "That check is of clean faces. Among spectators only two values were checked, water's binding among O on Ru and CO's barrier to burning among O on Rh (with 0.44 of a layer, against the measured 0.5), and the mean absolute error was 0.18 eV (20% of the mean size) in rev-vdW-DF2, 0.33 (37%) in r²SCAN+rVV10, 0.18 (21%) in optB88-vdW and 0.27 (30%) in RPBE. These are too few for a pass.", "A lower arrangement may exist. A fragment that is no step's reactant has seldom had such a start.", "Of 161 random states and tops on covered faces, a search twice as long from another seed found one lower by over 0.1 eV for 29 (18%), by 1.12 eV at most, and only a higher one for 25. It found one for 1 of the 2 that had none.", "In 14 random cases with no spin in the narrower cells, VASP's r²SCAN+rVV10 gave the saddles' heights over their two ends within 0.008 eV of this program's on average (1.0% of their mean size), and 0.04 eV at worst."], "outcome": "On the lowest proposed path DFT found no saddle, and its start relaxed straight to the products. The top is no stationary point: DFT relaxed it with its reacting coordinates held where PET-MAD's path was highest, and with springs on any other bond within the adsorbate that was about to part.", "top_above_the_reactants_eV": {"covered": {"optB88-vdW": 0.03, "RPBE": 0.0}, "clean": {"rev-vdW-DF2": 0.0, "r²SCAN+rVV10": 0.0, "optB88-vdW": 0.0, "RPBE": 0.0}}, "top_above_the_free_molecule_eV": {"covered": {"r²SCAN+rVV10": -6.39, "optB88-vdW": -5.59, "RPBE": -3.25, "signs": "agree"}, "clean": {"rev-vdW-DF2": -6.07, "r²SCAN+rVV10": -6.8, "optB88-vdW": -5.98, "RPBE": -3.89}}, "rates": {"about": "By transition-state theory, at kT/h over the highest in free energy of the top and the two sides, with no tunnelling, diffusion or count of equivalent paths. Where two fragments meet, a constant is per site, and is to be multiplied by both coverages. The adsorbate's atoms vibrate harmonically on a rigid slab, with imaginary modes and those under 50 cm⁻¹ raised to that, which understates the entropy of what is loosely bound. They leave out the layer's own vibrations and the entropy of its arrangements. The products apart have no energy here, so no rise to them is counted.", "°C": [200, 300, 400], "forward": {"rev-vdW-DF2_zero_point_change_to_the_top_eV": 0.0, "rev-vdW-DF2_prefactor_over_the_top_at_300_°C_per_s": "2.5e+12", "log10_rate_constant_per_s": {"rev-vdW-DF2": [12.5, 12.4, 12.4], "r²SCAN+rVV10": [12.5, 12.5, 12.5], "optB88-vdW": [12.1, 12.2, 12.2], "RPBE": [12.4, 12.4, 12.4], "range": [0.4, 0.3, 0.3], "range_without_RPBE": [0.4, 0.3, 0.3]}}, "from_the_gas": {"about": "Of an ideal gas that is trapped at every collision, and then either leaves or takes this step, on 15 sites a nm². It assumes a free way to where the path begins, which may be a ready hole in the layer, so the real chance may be orders of magnitude lower.", "collisions_per_site_and_s_at_10_Pa": [5100.0, 4600.0, 4300.0], "log10_chance_per_collision_if_the_way_in_is_free": {"rev-vdW-DF2": [0.0, 0.0, 0.0], "r²SCAN+rVV10": [0.0, 0.0, 0.0], "optB88-vdW": [0.0, 0.0, 0.0], "RPBE": [0.0, 0.0, 0.0], "range": [0.0, 0.0, 0.0], "range_without_RPBE": [0.0, 0.0, 0.0]}}}, "in_rev-vdW-DF2": {"apart": {"MoOCl4*": "Mo to 3 Mo; Cl to 2 Mo (×2); Cl to 3 Mo; O to 3 Mo"}, "along_the_path": {"top": {"eV_against_the_top_on_the_structures_mesh": 0.0, "parting_Mo1–Cl4_Å": 3.16, "bonded": "Mo to 4 Mo; Cl to 3 Mo (×2); Cl to 2 Mo; O to 3 Mo"}, "after": {"eV_against_the_top_on_the_structures_mesh": -0.17, "parting_Mo1–Cl4_Å": 3.3, "bonded": "Mo to 4 Mo; Cl to 2 Mo (×2); Cl to 3 Mo; O to 3 Mo"}}, "at_the_top": {"bonds_to_the_slab_Å": {"Mo1–Mo(s)": [2.55, 2.63, 2.88, 2.89], "Cl2–Mo(s)": [2.51, 2.58, 2.89], "Cl3–Mo(s)": [2.63, 2.64], "Cl4–Mo(s)": [2.5, 2.54, 2.55], "O6–Mo(s)": [2.06, 2.09, 2.27]}, "own_bonds_Å": {"Mo1–Cl2": 2.86, "Mo1–Cl3": 2.63, "Mo1–Cl5": 2.34, "Mo1–O6": 2.03}, "bader_charge_e": -2.41, "bader_charges_e": {"Mo1": 0.96, "Cl2": -0.59, "Cl3": -0.57, "Cl4": -0.56, "Cl5": -0.58, "O6": -1.07}, "work_function_eV": {"the_layer_alone": 3.47, "with_it": 4.46}, "wavenumbers_cm-1": "81i 52 68 91 114 135 152 155 162 177 196 204 235 239 343 389 472 511", "to_the_nearest_spectators_Å": ["O6–N(l) 2.79", "Cl4–N(l) 3.00", "Cl4–N(l) 3.03"], "structure_Å": "Mo1 0.00 0.00 1.87; Cl2 2.27 1.75 1.95; Cl3 -2.40 -1.05 2.15; Cl4 -1.34 2.87 1.94; Cl5 -0.03 0.57 4.15; O6 0.23 -1.94 1.31; Mo(s) 1.69 -1.37 -0.03; Mo(s) 0.95 1.26 -0.13; Mo(s) -1.11 -1.28 -0.14; Mo(s) -1.69 1.31 -0.05; Mo(s) 2.65 3.78 -0.06; Mo(s) 3.73 1.21 -0.11; Mo(s) -3.85 -1.11 -0.06; Mo(s) -0.04 3.74 -0.07; Mo(s) -2.72 3.92 0.14; Mo(s) -0.09 -3.81 0.06; N(l) 3.01 -2.25 1.29; N(l) -2.43 5.60 1.36; N(l) -4.29 3.06 1.29"}}, "notes": ["On the clean face, the saddle's mode hardly changes the reacting Mo–Cl distance, so it's mainly another motion, such as a turn, a slide or an approach to the slab."], "doubts": ["The barrier to getting through the layer from the gas has no estimate here, and may be what limits this step.", "Some of these results are doubtful; see the notes after them."], "notes_on_the_results": {"doubts": ["MoOCl4* has a pose 0.15 eV lower in rev-vdW-DF2 that counts as broken, though its Mo–Cl distance is only 3.28 Å, so its energy depends on where a bond is taken to end.", "In rev-vdW-DF2 3 of 7 starts of MoOCl4* didn't stay as they were. The lowest of those became MoOCl* + 3 Cl*, 0.91 eV below the given state, which may be short-lived.", "On PET-MAD 17 of 56 starts of MoOCl4* broke up, so it may split where it reaches the slab, as most of those starts put it in a ready hole in the layer. Its state is only the lowest that stayed whole.", "In rev-vdW-DF2 2 of 4 starts of MoOCl4* on the clean face didn't stay as they were. The lowest of those became MoOCl2* + 2 Cl*, 1.17 eV below the given state, which may be short-lived.", "On PET-MAD 63 of 64 starts of MoOCl4* on the clean face broke up, so it may split as it lands. Its state is only the lowest that stayed whole.", "Another path has a saddle in rev-vdW-DF2, at +0.23 eV from this top."]}, "run_times": ["a search for a fragment's layers with the learned potential PET-MAD (100 atoms): 1,037 s on 16 vCPUs (AMD EPYC).", "anneals by molecular dynamics, and relaxations with a learned potential, and not DFT (76 atoms): 99 s on one shared H100.", "relaxations with a learned potential, and not DFT (76 atoms): 1 s on one shared H100.", "rev-vdW-DF2 relaxation of a slab in our DFT code, 5 runs (76 atoms): 44 to 84 s each on 16 vCPUs (AMD EPYC).", "rev-vdW-DF2 single point on a slab in our DFT code, with a search for lower electronic states, 4 runs (76 to 82 atoms): 35 to 277 s each on 16 vCPUs (AMD EPYC).", "a search for a fragment's poses with the learned potential PET-MAD (70 atoms): 375 s on 16 vCPUs (AMD EPYC).", "a search for a step's saddles with the learned potential PET-MAD, 2 runs (70 to 82 atoms): 539 to 1,235 s each on 16 vCPUs (AMD EPYC).", "a search for a fragment's poses among spectators with the learned potential PET-MAD (82 atoms): 691 s on 16 vCPUs (AMD EPYC).", "rev-vdW-DF2 search for a saddle and its ends in our DFT code, with the learned potential PET-MAD choosing the steps (82 atoms): 2,203 s on 16 vCPUs (AMD EPYC).", "r²SCAN+rVV10 single point on a slab in our DFT code, with a search for lower electronic states, 2 runs (76 to 82 atoms): 191 to 203 s each on 16 vCPUs (AMD EPYC).", "optB88-vdW single point on a slab in our DFT code, with a search for lower electronic states, 2 runs (76 to 82 atoms): 54 to 59 s each on 16 vCPUs (AMD EPYC).", "RPBE single point on a slab in our DFT code, with a search for lower electronic states, 2 runs (76 to 82 atoms): 33 to 39 s each on 16 vCPUs (AMD EPYC).", "rev-vdW-DF2 force constants of an adsorbate by finite differences in our DFT code (82 atoms): 431 s on 16 vCPUs (AMD EPYC)."]}